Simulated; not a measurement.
{"material": "In₂Se₃-down on In₂Se₃-up", "family": "stacked monolayers of unlike semiconductors", "design": {"first": "In2Se3-up", "second": "In2Se3-down"}, "what": "The band offsets of one monolayer on another. The barrier for an electron is the second sheet's conduction edge less the first's, and for a hole the first's valence edge less the second's. Where a sheet's two faces are of different elements, the one named last faces the other sheet. A polar sheet's free structure may be given either way up. No sheet's stability was tested. Structures are Cartesian, in Å.", "method": "Each free sheet is relaxed in r²SCAN+rVV10 within its structure type, after a rough relaxation in PBEsol. Its band edges against the vacuum are HSE06's, with r²SCAN's shift by spin–orbit coupling. A slightly strained common cell, relaxed in r²SCAN+rVV10, adds the dipole that joining makes. It stands for a twisted or incommensurate stack, on which the spacing and binding depend. The sheets' mixing of states and screening of each other are left out, as are excitons, and an alloy is one ordered cell. All is in VASP, without spin polarisation.", "check_against_measurements": {"summary": "No barrier for electrons was scored against a measurement in this family. Five between dichalcogenides of Mo, W or Pt were missed by 0.07 eV on average (Baranowski 2017, Li 2021, Catanzaro 2023, Zhao 2024, Zhang 2025). The one that was found for another sheet, from MoS₂ into BN, is converted from two measurements for holes that disagree (Xing 2020, Huberich 2026), and the calculation is 1.3 eV under their mean. The barrier for holes failed its check, mostly through doubtful measurements that it missed by up to 2.8 eV, as from WSe₂ into SnS₂ (Zribi 2019). It was 0.4 to 0.5 eV too small into BN from three dichalcogenides (Ulstrup 2019, Sushko 2020, Magorrian 2022), and 0.4 too large from MoSe₂ into PbI₂ (Xiao 2020). From WS₂ into GaS it is 0.97 eV, against 0.58 for stoichiometric GaS and 0.92 for a sulphur-poor film (Lu 2021). The least change below is a guess from those misses. No binding energy was checked.", "properties": {"barrier for electrons": {"bar": "unchecked", "least_change_taken_as_resolved": "0.6 eV"}}, "failed": {"barrier for holes": "an error in a change of 1.12 eV, against a bar of 0.35 and 1.07 for predicting no change, mostly through three doubtful measurements among nine"}}, "caution": "Some of these results are doubtful; see the notes after them.", "first": {"name": "In2Se3-up", "formula": "In2Se3", "structure_type": "the polar α form, whose octahedral In is nearer the other sheet for up, and whose tetrahedral In for down", "edges_against_the_facing_vacuum_eV": {"r2SCAN": {"valence": -6.705, "conduction": -5.499}, "HSE06": {"valence": -6.989, "conduction": -5.432}, "HSE06_with_spin_orbit_shift": {"valence": -6.934, "conduction": -5.43}}, "edges_in_this_cell's_zone": ["Γ", "Γ"], "gap_eV": 1.504, "least_direct_gap_eV": 1.504, "vacuum_rise_from_far_to_facing_side_eV": 1.433, "before_relaxing": {"symbols": ["Se", "In", "Se", "In", "Se"], "cell": [[4.0348, 0.0, 0.0], [-2.0174, 3.494239, 0.0], [0.0, 0.0, 20.217328]], "positions": [[0.0, 0.0, 7.0], [0.0, 2.329493, 8.199109], [0.0, 2.329493, 10.819109], [2.0174, 1.164746, 12.018218], [0.0, 0.0, 13.217328]]}, "relaxed": {"symbols": ["Se", "In", "Se", "In", "Se"], "cell": [[4.032916, 0.0, 0.0], [-2.016458, 3.492607, 0.0], [0.0, 0.0, 20.744168]], "positions": [[0.0, 0.0, 7.0], [-0.0, 2.328405, 8.237844], [-0.0, 2.328405, 10.748834], [2.016458, 1.164202, 12.42927], [0.0, 0.0, 13.744168]]}}, "second": {"name": "In2Se3-down", "formula": "In2Se3", "structure_type": "the polar α form, whose octahedral In is nearer the other sheet for up, and whose tetrahedral In for down", "edges_against_the_facing_vacuum_eV": {"r2SCAN": {"valence": -5.31, "conduction": -4.104}, "HSE06": {"valence": -5.556, "conduction": -3.999}, "HSE06_with_spin_orbit_shift": {"valence": -5.501, "conduction": -3.997}}, "edges_in_this_cell's_zone": ["Γ", "Γ"], "gap_eV": 1.504, "least_direct_gap_eV": 1.504, "vacuum_rise_from_far_to_facing_side_eV": -1.433, "before_relaxing": {"symbols": ["Se", "In", "Se", "In", "Se"], "cell": [[4.0348, 0.0, 0.0], [-2.0174, 3.494239, 0.0], [0.0, 0.0, 20.217328]], "positions": [[0.0, 0.0, 7.0], [0.0, 2.329493, 8.199109], [0.0, 2.329493, 10.819109], [2.0174, 1.164746, 12.018218], [0.0, 0.0, 13.217328]]}, "relaxed": {"symbols": ["Se", "In", "Se", "In", "Se"], "cell": [[4.032916, 0.0, 0.0], [-2.016458, 3.492607, 0.0], [0.0, 0.0, 20.744168]], "positions": [[0.0, 0.0, 7.0], [-0.0, 2.328405, 8.237844], [-0.0, 2.328405, 10.748834], [2.016458, 1.164202, 12.42927], [0.0, 0.0, 13.744168]]}}, "alignment": "type II, with electrons in In₂Se₃-up and holes in In₂Se₃-down, 0.27 eV apart", "barriers_from_first_into_second_eV": {"electron": 1.236, "hole": -1.236}, "stack": {"principal_strains": [[0.0, -0.0], [0.0, -0.0]], "spacing_A": 3.475, "rigid_binding_meV_per_A2": 12.09, "rise_of_second_sheet_by_the_dipole_eV": -0.197, "before_relaxing": {"symbols": ["Se", "In", "Se", "In", "Se", "Se", "In", "Se", "In", "Se", "Se", "In", "Se", "In", "Se", "Se", "In", "Se", "In", "Se", "Se", "In", "Se", "In", "Se", "Se", "In", "Se", "In", "Se", "Se", "In", "Se", "In", "Se", "Se", "In", "Se", "In", "Se", "Se", "In", "Se", "In", "Se", "Se", "In", "Se", "In", "Se", "Se", "In", "Se", "In", "Se", "Se", "In", "Se", "In", "Se", "Se", "In", "Se", "In", "Se", "Se", "In", "Se", "In", "Se"], "cell": [[10.670092, 0.0, 0.0], [-5.335046, 9.240571, 0.0], [0.0, 0.0, 30.764336]], "positions": [[6.859345, 1.320082, 7.0], [4.572896, 0.880054, 8.237844], [4.572896, 0.880054, 10.748834], [5.335046, 3.08019, 12.42927], [6.859345, 1.320082, 13.744168], [6.097195, 5.280326, 7.0], [3.810747, 4.840299, 8.237844], [3.810747, 4.840299, 10.748834], [4.572897, 7.040435, 12.42927], [6.097195, 5.280326, 13.744168], [3.048598, 2.640163, 7.0], [0.762149, 2.200136, 8.237844], [0.762149, 2.200136, 10.748834], [1.524299, 4.400272, 12.42927], [3.048598, 2.640163, 13.744168], [0.0, 0.0, 7.0], [3.048598, 8.800543, 8.237844], [3.048598, 8.800543, 10.748834], [9.145793, 1.760109, 12.42927], [0.0, 0.0, 13.744168], [2.286448, 6.600408, 7.0], [-0.0, 6.16038, 8.237844], [-0.0, 6.16038, 10.748834], [0.76215, 8.360516, 12.42927], [2.286448, 6.600408, 13.744168], [-0.762149, 3.960245, 7.0], [7.621494, 3.520217, 8.237844], [7.621494, 3.520217, 10.748834], [-2.286448, 5.720353, 12.42927], [-0.762149, 3.960245, 13.744168], [-1.524299, 7.920489, 7.0], [-3.810747, 7.480462, 8.237844], [-3.810747, 7.480462, 10.748834], [2.286449, 0.440027, 12.42927], [-1.524299, 7.920489, 13.744168], [1.834299, 8.090489, 17.020168], [2.596448, 5.890353, 18.258012], [2.596448, 5.890353, 20.769002], [0.31, 6.330381, 22.449438], [1.834299, 8.090489, 23.764336], [4.882897, 5.450326, 17.020168], [5.645046, 3.25019, 18.258012], [5.645046, 3.25019, 20.769002], [3.358598, 3.690218, 22.449438], [4.882897, 5.450326, 23.764336], [7.931494, 2.810163, 17.020168], [8.693644, 0.610027, 18.258012], [8.693644, 0.610027, 20.769002], [6.407195, 1.050055, 22.449438], [7.931494, 2.810163, 23.764336], [-1.976448, 6.770408, 17.020168], [-1.214299, 4.570271, 18.258012], [-1.214299, 4.570271, 20.769002], [7.169345, 5.010299, 22.449438], [-1.976448, 6.770408, 23.764336], [1.07215, 4.130245, 17.020168], [1.834299, 1.930108, 18.258012], [1.834299, 1.930108, 20.769002], [-0.452149, 2.370136, 22.449438], [1.07215, 4.130245, 23.764336], [4.120747, 1.490082, 17.020168], [-0.452149, 8.530516, 18.258012], [-0.452149, 8.530516, 20.769002], [-2.738597, 8.970544, 22.449438], [4.120747, 1.490082, 23.764336], [0.31, 0.17, 17.020168], [6.407196, 7.210434, 18.258012], [6.407196, 7.210434, 20.769002], [4.120747, 7.650462, 22.449438], [0.31, 0.17, 23.764336]]}, "relaxed": {"symbols": ["Se", "In", "Se", "In", "Se", "Se", "In", "Se", "In", "Se", "Se", "In", "Se", "In", "Se", "Se", "In", "Se", "In", "Se", "Se", "In", "Se", "In", "Se", "Se", "In", "Se", "In", "Se", "Se", "In", "Se", "In", "Se", "Se", "In", "Se", "In", "Se", "Se", "In", "Se", "In", "Se", "Se", "In", "Se", "In", "Se", "Se", "In", "Se", "In", "Se", "Se", "In", "Se", "In", "Se", "Se", "In", "Se", "In", "Se", "Se", "In", "Se", "In", "Se"], "cell": [[10.670092, 0.0, 0.0], [-5.335046, 9.240571, 0.0], [0.0, 0.0, 30.969589]], "positions": [[6.858554, 1.320025, 7.0], [4.572422, 0.881433, 8.237366], [4.572631, 0.881249, 10.751814], [5.334543, 3.078515, 12.432862], [6.855094, 1.315888, 13.757364], [6.097177, 5.280205, 7.000844], [3.811191, 4.840072, 8.237896], [3.811053, 4.839992, 10.75295], [4.569685, 7.034088, 12.425898], [6.108352, 5.279512, 13.746411], [3.047685, 2.640637, 7.000727], [0.761443, 2.200608, 8.238807], [0.761796, 2.20077, 10.752757], [1.521978, 4.399695, 12.433901], [3.042708, 2.646095, 13.752953], [-0.00093, 2.5e-05, 7.001789], [3.046462, 8.800538, 8.238289], [3.04665, 8.800716, 10.751788], [9.139557, 1.764856, 12.429358], [-0.006954, -0.003817, 13.724203], [2.285763, 6.599694, 7.001522], [-0.000869, 6.160605, 8.239095], [-0.000698, 6.160419, 10.754832], [0.764495, 8.361023, 12.432751], [2.288332, 6.592305, 13.752653], [-0.762886, 3.960713, 7.001354], [7.620593, 3.519172, 8.237416], [7.620558, 3.519344, 10.752141], [-2.284485, 5.720909, 12.431563], [-0.766593, 3.960745, 13.755886], [-1.524248, 7.92096, 7.001319], [-3.810812, 7.480361, 8.239081], [-3.810741, 7.480067, 10.75163], [2.289854, 0.442979, 12.426238], [-1.521171, 7.930834, 13.746216], [1.833454, 8.094853, 17.217927], [2.596154, 5.888952, 18.459023], [2.594722, 5.89194, 20.973598], [0.311846, 6.331883, 22.650203], [1.832809, 8.09128, 23.968936], [4.873144, 5.451565, 17.224466], [5.648781, 3.246714, 18.455571], [5.645496, 3.250287, 20.970576], [3.359025, 3.691993, 22.650381], [4.881068, 5.450318, 23.968445], [7.934174, 2.813097, 17.213429], [8.689664, 0.610708, 18.4609], [8.693193, 0.611202, 20.974191], [6.408919, 1.051512, 22.650667], [7.929468, 2.811112, 23.968472], [-1.979144, 6.760474, 17.225468], [-1.210374, 4.565336, 18.458289], [-1.212407, 4.569069, 20.973282], [7.171008, 5.012954, 22.650522], [-1.977761, 6.771096, 23.968849], [1.076357, 4.130762, 17.214518], [1.842291, 1.933719, 18.461296], [1.83722, 1.932161, 20.974863], [-0.450846, 2.373196, 22.650362], [1.070495, 4.13089, 23.969589], [4.12529, 1.483188, 17.21645], [-0.448869, 8.528635, 18.458072], [-0.453043, 8.529028, 20.972738], [-2.736886, 8.972289, 22.650768], [4.119699, 1.490644, 23.9684], [0.315957, 0.171581, 17.247737], [6.410147, 7.203496, 18.463285], [6.407108, 7.208978, 20.976105], [4.121856, 7.651811, 22.650673], [0.30832, 0.170877, 23.967985]]}}, "notes_on_the_results": {"known_limit": "In In₂Se₃'s name, up and down say only which of its faces meets the other sheet: the one nearer its octahedral In for up, and the one nearer its tetrahedral In for down. So one word means opposite directions of polarisation in the first sheet and in the second, and a stack of one of each has both sheets polarised the same way.", "warnings": ["Whatever its alignment is said to be, the junction has next to no gap, by HSE06's or r²SCAN's edges or at the k-points of the strained stack. Electrons can then cross between the sheets, which the stack's coarse k-mesh counts badly, so the dipole, the barriers and the type of alignment are unreliable."]}, "run_times": ["r²SCAN+rVV10 relaxation of a free sheet in VASP, on 8×8 k-points (5 atoms): 721 s on 16 vCPUs (AMD EPYC).", "r²SCAN and HSE06 bands of a free sheet in VASP, on 12×12 k-points (5 atoms): 525 s on 16 vCPUs (Intel Xeon).", "r²SCAN bands of a free sheet with spin–orbit coupling in VASP, on 24×24 k-points (5 atoms): 746 s on 16 vCPUs (AMD EPYC).", "r²SCAN+rVV10 search for the stack's spacing in VASP, on 2×2 k-points (70 atoms): 2,020 s on 60 vCPUs (AMD EPYC).", "r²SCAN+rVV10 relaxation of the stack in VASP, on 2×2 k-points (70 atoms): 1,227 s on 60 vCPUs (Intel Xeon).", "r²SCAN+rVV10 energy and dipole of the stack in VASP, on 2×2 k-points (70 atoms): 718 s on 60 vCPUs (Intel Xeon).", "r²SCAN+rVV10 energy and dipole of the stack's lower sheet in VASP, on 2×2 k-points (35 atoms): 244 s on 60 vCPUs (Intel Xeon).", "r²SCAN+rVV10 energy and dipole of the stack's upper sheet in VASP, on 2×2 k-points (35 atoms): 376 s on 60 vCPUs (Intel Xeon)."]}